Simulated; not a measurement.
{"formula": "Y6Bi2Sb3Te", "space_group": "C2/m", "property": "relaxed structure and formation energy", "method": {"name": "r²SCAN+rVV10", "program": "dft"}, "notes": ["A learned potential took the relaxation's first steps, and DFT finished it. No distortion of lower symmetry was looked for, except any that an order of spins or orbitals brings, so the crystal may be unstable against one.", "The values with spin–orbit coupling rest on a further run, with no atom moved. All the others leave it out.", "The hull is built from a list of measured and predicted phases of these elements, in the same method. Most of those were relaxed by a learned potential and then loosely by DFT, which in a few left the potential's cell as it was.", "In our tests the cohesive energies of 22 transition metals missed by 0.4 eV per atom on average, and a compound carries its elements' errors in proportion.", "Without spin–orbit coupling, which lowers free atoms of Tl, Pb, Bi and Po, the cohesive energy is too high.", "The states at the Fermi level are averaged over about 0.1 eV.", "A label such as Y1 counts that element's sites, in the structure's order.", "The formation energy is relative to hcp Y (ferromagnetic in r²SCAN+rVV10, unlike the real metal; the moments lower that metal by about 40 meV per Y atom), rhombohedral Bi, rhombohedral Sb and trigonal Te.", "Our list of phases has no other structure of this formula, so none was compared."], "structure": {"cell": {"a": 19.154, "b": 4.395, "c": 8.788, "beta": 103.29}, "sites": [["Y", "4i", 0.1656, 0, 0.0862], ["Y", "4i", 0.1693, 0, 0.5811], ["Y", "4i", 0.4989, 0, 0.7571], ["Bi", "4i", 0.3339, 0, 0.168], ["Sb", "2a", 0, 0, 0], ["Sb", "4i", 0.3344, 0, 0.6662], ["Te", "2c", 0, 0, 0.5]], "relaxed_in": "r²SCAN+rVV10", "before_relaxation": {"source": "a calculated one from the Alexandria database", "space_group": "C2/m", "cell": {"a": 19.241, "b": 4.417, "c": 8.843, "beta": 103.28}, "sites": [["Y", "4i", 0.1652, 0, 0.0869], ["Y", "4i", 0.1686, 0, 0.5798], ["Y", "4i", 0.4985, 0, 0.7564], ["Bi", "4i", 0.3338, 0, 0.1678], ["Sb", "2a", 0, 0, 0], ["Sb", "4i", 0.334, 0, 0.6662], ["Te", "2c", 0, 0, 0.5]]}}, "values": {"formation_energy_eV_per_atom": -1.373, "energy_above_hull_meV_per_atom": 3, "cohesive_energy_eV_per_atom": 4.88, "band_gap_eV": 0.0, "states_at_fermi_level_per_eV_per_atom": 0.19, "unenhanced_sommerfeld_coefficient_mJ_per_K2_per_mol_of_atoms": 0.45, "density_g_per_cm3": 6.66, "volume_Å3_per_atom": 30.0, "magnetic_order": "none", "formation_energy_with_spin_orbit_eV_per_atom": -1.366, "band_gap_with_spin_orbit_eV": 0.0, "states_at_fermi_level_with_spin_orbit_per_eV_per_atom": 0.21, "dimensions_of_bonding": 3, "is_polar": false, "nearest_neighbours_Å": {"Y–Sb": 3.06, "Y–Bi": 3.12, "Y–Te": 3.16}, "neighbours": {"Y1": "3 Sb at 3.09 Å and 3 Bi at 3.14 Å", "Y2": "3 Sb at 3.08 Å, 2 Bi at 3.12 Å and 1 Te at 3.16 Å", "Y3": "3 Sb (2 at 3.06 and 1 at 3.07 Å), 1 Bi at 3.12 Å and 2 Te at 3.16 Å", "Bi": "6 Y (3 at 3.12 and 3 at 3.14 Å) [octahedron]", "Sb1 and Sb2": "6 Y at 3.06 to 3.09 Å [octahedron]", "Te": "6 Y at 3.16 Å [TeY₆ octahedron]"}, "lowest_mixture_of_other_formulas": [{"formula": "Y6Sb5Te", "space_group": "C2/m", "share_of_atoms": 0.6, "formation_energy_eV_per_atom": -1.47, "structure_is_from": "Alexandria"}, {"formula": "Y6Bi5Te", "space_group": "C2/m", "share_of_atoms": 0.4, "formation_energy_eV_per_atom": -1.234, "structure_is_from": "Alexandria"}], "energy_above_that_mixture_meV_per_atom": 3}, "notes_on_the_results": {"notes": ["No lower state came from starting with parallel spins."], "on_the_method": {"known_error": "On compounds with a large volume per atom in our tests, it missed measured formation enthalpies by 0.06 eV per atom and volumes by 1.7% on average. Its competing phases and elements may have used any of our builds. Put on one zero, their energies agreed within 0.13 meV per atom in nine of ten, but about one magnetic run in fifty ended in another state."}}, "run_times": {"relaxation_and_ground_state": ["The learned potential PET-MAD, first guess at the structure, which DFT may not use (12 atoms): 20 s on 4 vCPUs (AMD EPYC).", "r²SCAN+rVV10 single point (12 atoms, 24 k-points, spin-polarised): 17 s on 4 vCPUs (AMD EPYC).", "r²SCAN+rVV10 single point, 4 runs (12 atoms): from 7 s (96 k-points, light settings) to 16 s (288 k-points) on 16 vCPUs (AMD EPYC), summing to 45 s.", "r²SCAN+rVV10 relaxation (12 atoms, 120 k-points, 5 steps): 17 s on 16 vCPUs (AMD EPYC).", "r²SCAN+rVV10 single point with band energies (12 atoms, 135 k-points, bands at 196 k-points): 21 s on 16 vCPUs (AMD EPYC).", "r²SCAN+rVV10 single point with density of states (12 atoms, 80 k-points, 640-point k-mesh for the density of states): 25 s on 16 vCPUs (AMD EPYC).", "r²SCAN+rVV10+SOC single point with density of states (12 atoms, 80 k-points, 640-point k-mesh for the density of states): 80 s on 16 vCPUs (AMD EPYC).", "Together these used 53 vCPU-minutes."]}}